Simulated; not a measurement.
{"formula": "CsZnCrCl6", "space_group": "P312", "property": "altermagnetism and spin splitting", "method": {"name": "r²SCAN+U+rVV10 (U = 1 eV on Cr)", "program": "dft", "known_error": "Its classing of a given order agreed with a second analysis for all 137 antiferromagnets in our tests, so it is as sure as the calculated order and structure."}, "notes": ["These values belong to the calculated collinear order, which may well not be the real one, and another order would have others.", "The remaining notes are on the crystal's structure and ground state.", "In our tests on five chlorides and bromides, the gap in r²SCAN with a U was up to 1.5 eV too narrow.", "r²SCAN+U+rVV10 can choose the wrong magnetic order, or give one to a crystal that really has none."], "caution": "The crystal's structure or ground state is in some doubt; see the notes after the results.", "structure": {"cell": {"a": 6.21, "c": 7.82}, "sites": [["Cs", "1a", 0, 0, 0], ["Zn", "1d", "1/3", "2/3", 0.5], ["Cr", "1f", "2/3", "1/3", 0.5], ["Cl", "6l", 0.3701, 0.0112, 0.326]], "relaxed_in": "r²SCAN+U+rVV10 (U = 1 eV on Cr)", "starting_structure": "a calculated one from the Alexandria database"}, "values": {"is_altermagnet": false, "largest_spin_moment_within_a_sphere_μB": 2.74}, "ground_state": {"method": "r²SCAN+U+rVV10", "program": "dft", "energy_above_hull_meV_per_atom": 46, "magnetic_order": "antiferromagnetic", "kind_of_order_is_decided_in_this_method": false}, "notes_on_the_results": {"notes": ["In the calculated order, spins are opposed in 2/3 of the Cr–Cr pairs at 6.21 Å and in all at 7.82 Å. The real crystal's pattern can be another.", "It isn't an altermagnet, since a translation takes one spin's atoms to the other's, which makes the two spins' bands the same at every k-point. None of the orders that were searched is one.", "The remaining notes are on the crystal's structure and ground state.", "The magnetic order is undecided, since the lowest states are too close to rank with confidence.", "The gap depends on the order: in r²SCAN+U+rVV10 and on the same k-points, another state, with a net moment of 3.0 μB per formula unit, has a gap that is 0.07 eV narrower."]}}